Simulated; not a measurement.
{"formula": "C16H13ClO2S", "space_group": "P-1", "property": "point defect", "of": {"defect": "C vacancy", "site": ["C", "2i", 0.3101, 0.0487, 1.0197]}, "method": {"name": "DD-RSH-CAM supercell at one k-point, with the atoms held where r²SCAN+rVV10 left them after a search in PBEsol, and corrected for its size", "program": "VASP 6.6.1, with our DFT code for the band gap and the permittivities, and pydefect 0.10.1 for the correction"}, "notes": ["Only the nearest neighbours are listed, so longer bonds may be left out.", "In our tests on nine oxides of Zn, Cd or main-group metals, DD-RSH-CAM's gap was always wider than the measured one, by 0.7 eV on average. So this gap may be too wide, and levels may lie nearer one edge or both than is given.", "The remaining notes are on the crystal's structure and ground state.", "In a crystal of molecules, the gap in r²SCAN+rVV10 was typically 35 to 45% narrower than by G₀W₀ in our tests."], "caution": "Some of these results are doubtful; see the notes after them.", "values": {"host_band_gap_eV": 4.71, "stable_charges": [0], "transition_levels": []}, "structure": {"cell": {"a": 8.394, "b": 7.443, "c": 10.994, "alpha": 90, "beta": 96.54, "gamma": 109.34}, "sites": [["C", "2i", -0.0142, 0.245, 0.4682], ["C", "2i", 0.0031, 0.2308, 0.2455], ["C", "2i", 0.0694, 0.8421, 0.8712], ["C", "2i", 0.0867, 0.8325, 0.6537], ["C", "2i", 0.0817, 0.7493, 0.4241], ["C", "2i", 0.0581, 0.3408, 0.6684], ["C", "2i", 0.0757, 0.3859, 0.7936], ["C", "2i", 0.2325, 0.9773, 0.8923], ["C", "2i", 0.248, 0.9718, 0.6743], ["C", "2i", 0.2031, 0.3881, 0.6072], ["C", "2i", 0.2395, 0.4768, 0.8498], ["C", "2i", 0.3101, 0.0487, 1.0197], ["C", "2i", 0.3203, 0.0416, 0.7919], ["C", "2i", 0.3195, 0.0395, 0.3364], ["C", "2i", 0.3662, 0.4789, 0.663], ["C", "2i", 0.3831, 0.5239, 0.7875], ["H", "2i", 0.0332, 0.644, 0.1562], ["H", "2i", -0.0005, 0.2113, 0.0514], ["H", "2i", 0.1266, 0.3418, 0.2593], ["H", "2i", 0.2388, 0.128, 0.0599], ["H", "2i", 0.2201, 1.0181, 0.2597], ["H", "2i", 0.3171, 0.0296, 0.5978], ["H", "2i", 0.3056, 0.1362, 0.4057], ["H", "2i", 0.4415, 0.1421, 1.0218], ["H", "2i", 0.3077, 0.9294, 0.0784], ["H", "2i", 0.4453, 0.1497, 0.8048], ["H", "2i", 0.4457, 0.0936, 0.3066], ["H", "2i", 0.4922, 0.4082, 0.1628], ["H", "2i", 0.5232, 0.4914, 0.3855], ["O", "2i", 0.1598, 0.3288, 0.4867], ["O", "2i", 0.3088, 0.6839, 0.301], ["S", "2i", 0.2987, 0.8122, 0.4026], ["Cl", "2i", 0.268, 0.5378, 1.006]], "relaxed_in": "r²SCAN+rVV10", "starting_structure": "a measured one from the Crystallography Open Database"}, "ground_state": {"method": "r²SCAN+rVV10", "program": "our DFT code", "energy_above_hull_meV_per_atom": 219, "magnetic_order": "none"}, "notes_on_the_results": {"notes": ["Charges from +2 to −2 were calculated, in a supercell of 132 atoms whose images lie 9.2 Å apart. There, at one mean-value k-point, away from Γ, VASP relaxed 15 defect structures with PBEsol, and then, with r²SCAN+rVV10, the best at each charge that the defect held. A relaxation stops, often at its first step in the second functional, once it is predicted to gain under 4 meV more in the first or 8 meV in the second, and that gain is counted. One that runs out of steps may have up to 50 meV left. The size correction (after Kumagai and Oba) uses a static permittivity of 2.6 to 4.7 by axis. Of two sites it is on the one that is lowest at a charge of 0, by 0.60 eV in PBEsol. Its other charges were started only there, and on another site its levels may differ. Of the 16 sites that C has, only three were calculated.", "VASP then ran DD-RSH-CAM on one of the defect's structures and on the perfect cell, with the atoms held. Those are the states that were stable in r²SCAN or might become so, and the hybrid hasn't tested any other charge. The valence-band top is the perfect cell's highest level, moved by r²SCAN's step from its k-point to the true top, and the gap of 4.7 eV is DD-RSH-CAM's by our DFT code. DD-RSH-CAM's share of exact exchange falls from 100% at short range to 31% at long range, which is the inverse of the crystal's electronic permittivity, and is half way between at 0.4 Å.", "The defect is neutral at every Fermi level, with no level found in the gap. No positive state was found to be stable in the gap. No negative state was found to be stable in the gap.", "Counting from the valence-band top, the study from r²SCAN+rVV10's energies, in HSE06's gap of 3.5 eV, has no level in the gap.", "At a charge of 0, one H atom nearby moves 1.5 Å, and then has 1 H at 0.74 Å, while 2 other H atoms move 1.3 Å, and 4 atoms have between them formed 1 H–H bond of 0.74 Å and 1 C–H bond of 1.08 Å.", "It didn't settle on every site, so a lower one may have been missed.", "The remaining notes are on the crystal's structure and ground state.", "The crystal's relaxation moved far from the starting structure.", "Its volume ends 6% smaller and its cell's b ends 8% shorter than in the measured structure from which it began. The calculation leaves out thermal and zero-point expansion."], "on_the_method": {"known_error": "This sort of defect wasn't checked systematically, but donors' levels deeper than 0.1 eV were 0.4 eV from measured ones on average, and anion vacancies' 0.2 eV."}}, "run_times": {"this_property": ["Our DFT code, r²SCAN DFPT permittivity and Born charges with their ground state (66 atoms, 24 k-points, further k-points of its own for the field's response): 64 s on 16 vCPUs (Intel Xeon).", "Our DFT code, RPA@r²SCAN dielectric matrix at one q-point with its ground state (66 atoms, 2 k-points, 2,684 empty bands, 100 eV screening cutoff): 6.2 min on 16 vCPUs (Intel Xeon).", "Our DFT code, DD-RSH-CAM single point (66 atoms, 18 k-points): 3.3 min on 32 vCPUs (Intel Xeon).", "Our DFT code, DD-RSH-CAM's screened stand-in single point with band energies (66 atoms, 18 k-points, bands at 2 k-points): 5.2 min on 32 vCPUs (Intel Xeon).", "Our DFT code, r²SCAN single point, 2 runs (66 atoms): 13 s (18 k-points) and 26 s (60 k-points) on 16 vCPUs (Intel Xeon).", "Our DFT code, r²SCAN single point with band energies, 4 runs (66 atoms): from 11 s (40 k-points, bands at 4 k-points) to 43 s (18 k-points, bands at 96 k-points) on 16 vCPUs, summing to 91 s.", "Our DFT code, HSE06 single point with band energies (66 atoms, 18 k-points, bands at 2 k-points): 4.5 min on 32 vCPUs (Intel Xeon).", "Our DFT code, r²SCAN DFPT Γ-point phonons, permittivity and Born charges with their ground state (66 atoms, 24 k-points, further k-points of its own for the field's response): 3.0 min on 16 vCPUs (AMD EPYC).", "pydefect, finite-size charge corrections, 11 runs: 2 to 4 s each on 4 vCPUs (AMD EPYC), summing to 33 s.", "Its runs, timed or not, include those on the perfect crystal, and the semilocal search for the defect's structures."]}}